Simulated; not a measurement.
{"formula": "IrO2", "space_group": "Pa-3", "property": "electron–phonon coupling and superconductivity", "method": {"name": "An attempt at harmonic phonons and their coupling to the electrons by linear response in r²SCAN, without spin–orbit coupling, and then at the isotropic Eliashberg equations, with an assumed μ* of 0.13, the conventional value (arXiv:cond-mat/9604124), which we take at the phonons' root mean square energy", "program": "dft", "known_error": "In our tests on 39 superconductors it gave 0.3 to 5.5 times the measured transition temperature, and typically 1.3 times, on 20 its λ was typically 1.5 times the value inferred from experiment, and a few metals that hardly superconduct, or don't, got transitions of up to 12 K."}, "notes": ["The remaining notes are on the crystal's structure and ground state.", "A real form can lie above another if it is made at high pressure or temperature. DFT can also misrank two forms, as r²SCAN puts rutile above anatase, and hcp Co above bcc.", "Without a U, r²SCAN can turn an insulating oxide or halide with moments into a metal.", "r²SCAN can give a metal moments that are too large, or that the real one lacks, and can choose the wrong order."], "caution": "Some of these results are doubtful; see the notes after them.", "structure": {"cell": {"a": 4.884}, "sites": [["Ir", "4a", 0, 0, 0], ["O", "8c", 0.3494, 0.3494, 0.3494]], "relaxed_in": "r²SCAN", "starting_structure": "a calculated one from the Materials Project"}, "values": {"electron_phonon_coupling_lambda": null, "superconducting_temperature_K": null}, "ground_state": {"method": "r²SCAN", "program": "dft", "energy_above_hull_meV_per_atom": 82, "magnetic_order": "ferromagnetic"}, "notes_on_the_results": {"notes": ["No value is given. The ground state has moments, which a run in PBEsol didn't keep, and this calculation is of the crystal without them.", "The run's numbers follow all the same. They may be far off.", "The DFT code relaxed the crystal again in r²SCAN, where its volume is 0.2% smaller. Linear response gave its harmonic phonons and their coupling to the electrons, on a mesh that stands for a supercell 15 Å wide. The electrons' smearing of 0.4 eV, with which the phonons were calculated, can hide a weak charge-density wave. For the sums over the Fermi surface, the phonons and their coupling were interpolated onto a much denser mesh.", "Coupling: λ = 0.36, with 0.92 states per eV per atom at r²SCAN's Fermi level. The density of states is averaged over much less than 0.1 eV, and a mean over that range differs from it. The phonons that couple have a logarithmic mean of 43.2 meV and a root mean square of 56.5 meV, so λ⟨ω²⟩ = 1153 meV². That product goes inversely as the mass of the atoms that move, so it weighs light atoms most, and compares the strength of scattering only between crystals of like masses. The highest phonon is 85.7 meV.", "Phonons under 50.7 meV give half of λ. By wavevector, the 46% of the zone that couples most strongly gives half. The three lowest of the 36 branches give 10%. By the atoms that move, Ir gives 0.13 and O gives 0.23.", "Transition: the isotropic Eliashberg equations give 0.30 K with an assumed repulsion of μ* = 0.13 at the phonons' root mean square energy, 0.93 K with 0.10 and none down to 0.1 K with 0.16. McMillan's formula gives 0.38 K, and Allen and Dynes's 0.39 K.", "The anisotropic equations, which let the gap vary over the Fermi surface as it can in a clean crystal, and follow the density of states away from the Fermi level, give 0.34 K. At a quarter of that temperature, the middle 90% of the states at the Fermi level have gaps of 0.042 to 0.061 meV, a spread of 39% of their mean. With a transition under 1 K, that spread is unsure, and isn't among the values.", "The coupling makes the electrons 1 + λ = 1.36 times as heavy, and with that their heat capacity over the temperature is γ = 8.89 mJ/(mol K²) per formula unit. The bands alone give a plasma energy of E = 4.1 eV and a Fermi speed of v = 0.26 × 10⁶ m/s, in the mean over directions. Without defects, the London penetration depth is then ħc√(1 + λ)/E = 56 nm. Mitrović's fit gives a superconducting gap of Δ = 0.0462 meV for the isotropic transition, and so a coherence length of ħv/(πΔ(1 + λ)) = 861 nm.", "With an eighth of the points on the mesh for the Fermi surface, λ comes out 6% lower, and the transition 0.1 K lower. That is usually mostly the coarser mesh's own error, and no error bar. The full mesh's density of states is within 3% of the converged one. The phonons' own mesh wasn't refined. The phonons were calculated directly at none of the wavevectors that would double the primitive cell, so an instability there could be missed.", "The Fermi level lies on a narrow peak, where the density of states is 33% above its mean over about 0.2 eV either way. The smeared phonons don't feel that peak, and scattering would wash it out, so λ may be too high. Spin–orbit coupling is left out, which may matter with Ir.", "The remaining notes are on the crystal's structure and ground state.", "The crystal lies 82 meV per atom above another structure of this formula, a measured one (COD 2101854) in space group P4_2/mnm.", "Spin–orbit coupling takes the ground state's density of states at the Fermi level from 0.48 to 0.60 per eV per atom."]}, "run_times": {"this_property": ["r²SCAN single point, 2 runs (12 atoms): 6 s (5×5×5 k-mesh) and 12 s (686 k-points) on 4 vCPUs (AMD EPYC).", "r²SCAN relaxation (12 atoms, 432 k-points, 5 steps): 6 s on 16 vCPUs (AMD EPYC).", "r²SCAN DFPT electron–phonon coupling with its ground state, Boltzmann resistivity and Eliashberg equations (12 atoms, 6×6×6 k-mesh, 3×3×3 q-mesh, 18×18×18 fine k- and q-mesh): 84 min on 60 vCPUs (Intel Xeon).", "Together these used 84 vCPU-hours."]}}